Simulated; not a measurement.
{"formula": "C16H11ClN2OS2", "space_group": "P-1", "property": "Bader charges", "method": {"name": "r²SCAN+rVV10, with Bader's analysis of the density", "program": "our DFT code", "known_error": "In our tests on over 100 crystals, our DFT code's and VASP's mean charges of an element differed by 0.01 e in the median, and by about 0.3 e at most, in perchlorates, where our DFT code's match a calculation with all the electrons."}, "notes": ["Sites are numbered by element in the order of the structure's list, and are given only where an element's atoms differ by 0.05 e or more.", "A Bader charge is not an oxidation state: in a salt it's usually smaller, and in an alloy it also counts how the atoms share the space.", "Our own script averages the atoms' charges, and gives any maximum of the density on a bond between two like atoms of a non-metal or metalloid to those atoms.", "The remaining notes are on the crystal's structure and ground state.", "In a crystal of molecules, the gap in r²SCAN+rVV10 was typically 35 to 45% narrower than by G₀W₀ in our tests."], "structure": {"cell": {"a": 7.981, "b": 8.812, "c": 12.142, "alpha": 104.5, "beta": 93.13, "gamma": 113.71}, "sites": [["C", "2i", 0.0367, 0.3267, 0.2898], ["C", "2i", 0.0426, 0.1847, 0.2111], ["C", "2i", 0.1668, 0.2174, 0.5551], ["C", "2i", 0.1716, 0.2896, 0.6714], ["C", "2i", 0.2019, 0.458, 0.357], ["C", "2i", 0.2112, 0.1753, 0.1986], ["C", "2i", 0.2188, 0.0268, 0.11], ["C", "2i", 0.2413, 0.7175, 0.0653], ["C", "2i", 0.2549, 0.1097, 0.5211], ["C", "2i", 0.2531, 0.4755, 0.9332], ["C", "2i", 0.2601, 0.2489, 0.7546], ["C", "2i", 0.2636, 0.3106, 0.8799], ["C", "2i", 0.3448, 0.0704, 0.6038], ["C", "2i", 0.3438, 0.1367, 0.7197], ["C", "2i", 0.371, 0.45, 0.348], ["C", "2i", 0.3749, 0.3086, 0.2682], ["H", "2i", 0.0856, 0.9181, 0.8424], ["H", "2i", 0.0939, 0.6643, 0.7029], ["H", "2i", 0.0937, 0.2448, 0.4905], ["H", "2i", 0.1036, 0.3737, 0.6975], ["H", "2i", 0.097, 0.9606, 0.0417], ["H", "2i", 0.252, 0.0555, 0.4301], ["H", "2i", 0.3434, 0.0677, 0.0715], ["H", "2i", 0.4087, 0.1037, 0.785], ["H", "2i", 0.4146, 0.9875, 0.5782], ["H", "2i", 0.4975, 0.5542, 0.4016], ["H", "2i", 0.5073, 0.3042, 0.2582], ["O", "2i", 0.2794, 0.228, 0.9445], ["N", "2i", 0.2568, 0.7357, 0.9606], ["N", "2i", 0.2629, 0.5969, 0.8867], ["S", "2i", 0.2225, 0.8672, 0.1806], ["S", "2i", 0.2365, 0.5258, 0.0789], ["Cl", "2i", 0.2007, 0.6391, 0.4552]], "relaxed_in": "r²SCAN+rVV10", "starting_structure": "a measured one from the Crystallography Open Database"}, "values": {"mean_charges_e": {"C": 0.09, "H": 0.08, "O": -1.17, "N": -0.69, "S": 0.28, "Cl": -0.27}, "charges_of_unlike_sites_e": {"C1": 0.01, "C2": -0.03, "C3": -0.03, "C4": -0.03, "C5": 0.01, "C6": -0.01, "C7": -0.07, "C8": 0.2, "C9": -0.04, "C10": 0.45, "C11": -0.03, "C12": 1.03, "C13": -0.03, "C14": -0.04, "C15": 0.01, "C16": -0.03, "H1": 0.09, "H2": 0.08, "H3": 0.07, "H4": 0.08, "H5": 0.08, "H6": 0.06, "H7": 0.11, "H8": 0.08, "H9": 0.06, "H10": 0.09, "H11": 0.08, "S1": 0.2, "S2": 0.35}, "mean_basin_volumes_Å3": {"C": 10.3, "H": 6.3, "O": 17.2, "N": 15.1, "S": 25.1, "Cl": 31.3}}, "ground_state": {"method": "r²SCAN+rVV10", "program": "our DFT code", "energy_above_hull_meV_per_atom": 301, "magnetic_order": "none"}, "notes_on_the_results": {"notes": ["The basins leave out 2% of the cell, where the density is under 0.001 electrons per bohr³.", "The remaining notes are on the crystal's structure and ground state.", "Its volume ends 7% smaller than in the measured structure from which it began. The calculation leaves out thermal and zero-point expansion."]}, "run_times": {"this_property": ["Our DFT code, r²SCAN+rVV10 single point with Bader charges (66 atoms, 60 k-points): 30 s on 16 vCPUs (AMD EPYC)."]}}